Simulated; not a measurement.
{"property": "core-level binding energies and their shifts (XPS)", "surface": "hydroxylated α-Al₂O₃(0001), with 15.3 bridging OH per nm²", "species": "What this step leaves on the surface.", "step": "First ligand exchange, on hydroxylated α-Al₂O₃(0001), with 15.3 bridging OH per nm²: W(NtBu)₂(NMe₂)₂ binds at O–H and loses NMe₂ as HNMe₂", "equation": "O–H* + W(NtBu)₂(NMe₂)₂ → O–W(NtBu)₂(NMe₂)* + HNMe₂", "notation": "A star marks what is bound to the surface. NtBu is tert-butylimido and NMe₂ is dimethylamido.", "molecules": ["W(NtBu)₂(NMe₂)₂, bis(tert-butylimido)bis(dimethylamido)tungsten (BTBMW)", "HNMe₂, dimethylamine"], "structure_from": "r²SCAN+rVV10 in our DFT code relaxed it, after a search with a learned potential. In that functional the step's energy is -1.54 eV, where a negative one is downhill. That doesn't show that the step occurs, and the product may have lower forms.", "series": ["Core levels after a step on several surfaces: W(NtBu)₂(NMe₂)₂ binds at X–H and loses NMe₂ as HNMe₂, changing the surface", "Core levels after a step on hydroxylated α-Al₂O₃(0001), with 15.3 bridging OH per nm²: M(NtBu)₂(NMe₂)₂ binds at O–H and loses NMe₂ as HNMe₂, changing the central atom M", "Core levels after a step on hydroxylated α-Al₂O₃(0001), with 15.3 bridging OH per nm²: W(NtBu)₂(NMe₂)₂ loses one NMe₂ after another, the first as it arrives from the gas, changing the number of ligands already lost"], "slab": "The slab was cut from the bulk crystal, with 4 Al–O₃–Al layers, of which the lowest is held. Each outer Al was replaced by three H. Its back is bare and relaxed. Here its cell has 49 Al, 84 O, 44 H, W, 10 C and 3 N in all, on 1.37 nm², which makes 0.73 of the added species per nm².", "definition": "A binding energy is the energy that takes one electron out of that atom's core shell, with the other electrons relaxed and the nuclei held, as in the main line of an X-ray photoelectron spectrum (XPS). It counts from the clean face's vacuum level, with the substrate's own lines held where they are on the clean face, as spectra are aligned in practice. A measured spectrum counts from the sample's Fermi level, and so lies several eV lower, so it's the distances between the lines here, the substrate's included, that compare with one. A shift is this line less the other, so that a positive one is a higher binding energy. Its initial-state part is the change in the depth of the shell's Kohn–Sham level without a hole, and its final-state part is the rest, which is negative where the hole is better screened. Satellites, multiplets and vibrations are left out.", "method": "Plane-wave PAW DFT in VASP 6.6.1, in r²SCAN, HSE06 and PBEsol, all on that one structure, with a cutoff of 450 eV, real-space projectors, Gaussian smearing of 0.05 eV, the Γ point, and the Coulomb kernel cut off across the vacuum. The PAW files are Al_GW, O, H, W_sv_GW, C and N_GW. Each energy is the difference of two self-consistent total energies, with and without the hole (ΔSCF). The hole is spherical and has no spin, and the rest of the core is frozen. The runs have no spin. The electron leaves the slab. Our own classical correction turns the thin slab, with a hole in every cell, into a thick solid with one hole. It treats the hole as a charge in a layered dielectric (after Komsa and Pasquarello, Phys. Rev. Lett. 110, 095505, 2013), whose permittivity is the slab's own answer to a field in r²SCAN. With a hole the bands' fillings are held, with few or no empty bands, so VASP's warnings of too few bands and of their order are expected. The energy is minimised until a step gains under 3 meV, or for at most 16 steps (twice, if those still gain over 30), in PBEsol from the ground state's orbitals, and then in each other functional from the last one's. That aims at the state which grows out of the ground state, though where the hole pulls an empty level down, electrons can drift into it. Charges are Bader's, from critic2, and count the hole's own. They're only a rough guide to a shift, since a hole makes its atom's basin swell, and the border between two atoms of one element moves easily. So a species' gain of Bader electrons overstates what the hole draws from the slab, most of all where its atom is bonded to the surface. A bond here is a distance within about 0.4 Å of the sum of two covalent radii.", "scale": "The calculation gives only differences, so each functional is made to match one measured line of each element, which no shift depends on: W 4f7/2 at 31.4 eV from the Fermi level in tungsten (as given by the X-Ray Data Booklet), with HSE06 made to match r²SCAN on a smaller cell of it; N 1s at 405.52 eV in NH3 gas (as given by Jana and Herbert, 2023); C 1s at 290.84 eV in CH4 gas (as given by Wang and Chong, 2025); O 1s at 539.9 eV in H2O gas (as given by Ozaki et al., 2016); Al 2p3/2 at 72.7 eV from the Fermi level in aluminium (as given by Preobrajenski et al., 2021), with HSE06 made to match r²SCAN on AlCl3 gas instead. ", "known_errors": "Our lab check was on OH, water and small molecules on oxides, half of them on TiO₂. r²SCAN missed 14 measured shifts between two lines of one element in one sample by 0.30 eV on average, or 11% of their mean size (HSE06 by 0.31 eV and PBEsol by 0.29 eV), and by 1.1 at most, and had the right sign in 14 of the 14 of 0.2 eV or more. It missed 4 distances between lines of unlike elements by 0.34 eV on average, or 0.16% (HSE06 by 0.26 eV and PBEsol by 0.53 eV), and by 0.5 at most. That met our own marks. It had no case like this one, with such a species on this sort of substrate, so these values' errors may be larger. A transition metal's own line in a compound is less sure: r²SCAN missed 6 measured shifts of Ti, Cr, Fe and Co between gases by 0.45 eV on average, or 18% (HSE06 by 0.30 eV). The scale of W and Al is set in a metallic crystal, and carries over to other materials less well. On such scales r²SCAN's binding energies of gases were off from measurements by -0.1 to +0.1 eV for Sn, -1.2 to -0.3 eV for Ti, -1.1 to -0.3 eV for Cr, +0.3 to +0.4 eV for Fe and +0.2 to +0.9 eV for Co (at most 0.3%), and no other element was tested. A distance between such a line and another element's has that error too, and shifts between like compounds should be surer. On the molecules by which we chose the PAW files, r²SCAN's shifts differed on average from those of all-electron PySCF, whose whole core relaxes, by 0.07 eV for W (1%; 4 molecules; 0.03 eV in the final-state part alone), 0.04 eV for N (1%; 8 molecules; 0.02 eV in the final-state part alone), 0.05 eV for C (1%; 10 molecules; 0.03 eV in the final-state part alone), 0.03 eV for O (2%; 8 molecules; 0.05 eV in the final-state part alone) and 0.15 eV for Al (6%; 6 molecules; 0.09 eV in the final-state part alone). In tests on a few insulators and semiconductors, a line moved by 0.03 eV on average and 0.16 at most with the holes twice as far apart, at the same coverage (21 holes, in PBEsol); by 0.03 eV on average and 0.10 at most with a thicker slab (9 holes, in PBEsol); by 0.01 eV on average and 0.08 at most with a finer k-mesh (15 holes, in PBEsol); by 0.03 eV on average and 0.13 at most with a cutoff of 600 eV and exact projectors (9 holes, in r²SCAN). Between our thin slabs of one compound, the distance of the substrate's own lines from each other varies by up to about 0.4 eV (0.7 in SrTiO₃). No shift of a surface species from a free molecule was checked against measurements, and such a one also has the error of the face's vacuum level. The lines are for this coverage, and include the field of the species in the other cells. In three PBEsol tests outside metals, a quarter of the coverage moved a line by 0.14 to 0.37 eV, or 14 to 27% of the species' change to the vacuum level. A line also depends on its structure: bonds 0.02 Å shorter moved one molecule's Hf 4f by 0.22 eV.", "doubts_on_the_structure": ["Each line's atom is described by its bonds in the structure that was used."], "substrate": {"about": "Its own lines are of a hole on one atom near the clean slab's middle, which is only 4 Å under its outermost atoms, moved by their initial-state shifts to the mean of that element's atoms there.", "binding_energy_eV": {"Al 2p3/2": {"r²SCAN": 77.52, "HSE06": 77.42, "PBEsol": 77.28}, "O 1s": {"r²SCAN": 534.24, "HSE06": 534.16, "PBEsol": 534.34}}, "standard_deviation_of_those_atoms'_levels_in_r²SCAN_eV": {"Al": 0.13, "O": 0.04}, "electronic_permittivity_in_the_slab's_middle_in_r²SCAN": 3.1, "change_of_the_vacuum_level_from_the_clean_face's_in_r²SCAN_eV": 0.49}, "lines": [{"line": "W 4f7/2", "atom": "W1", "which_is": "W in C10H24N3W, bonded to 3 N, and to 3 O of the surface", "atoms_like_it_with_itself": 1, "bond_lengths_ang": {"N": [1.75, 1.78, 2.02], "surface O": [2.0, 2.38, 2.43]}, "height_over_the_clean_face's_outermost_heavy_atom_ang": 1.7, "binding_energy_eV": {"r²SCAN": 37.16, "HSE06": 37.34, "PBEsol": 36.85}, "shifts": [{"from": "free W(NtBu)2(NMe2)2's W bonded to 4 N", "eV": {"r²SCAN": -0.98, "HSE06": -0.98, "PBEsol": -1.01}, "initial-state_part_in_r²SCAN_eV": -0.26, "final-state_part_in_r²SCAN_eV": -0.72}], "in_r²SCAN": {"bader_charge_without_and_with_the_hole_e": [2.6, 2.37], "species'_gain_of_bader_electrons_with_the_hole": 0.28, "correction_for_the_hole's_images_already_included_eV": 2.54}}, {"line": "N 1s", "atom": "N2", "which_is": "N in C10H24N3W, bonded to C and W", "atoms_like_it_with_itself": 2, "bond_lengths_ang": {"C": [1.44], "W": [1.78]}, "hydrogen_bonds": ["accepted from O, 1.99 Å from the H"], "height_over_the_clean_face's_outermost_heavy_atom_ang": 2.4, "binding_energy_eV": {"r²SCAN": 400.46, "HSE06": 400.52, "PBEsol": 400.67}, "shifts": [{"from": "free W(NtBu)2(NMe2)2's N bonded to C and W", "eV": {"r²SCAN": -1.6, "HSE06": -1.61, "PBEsol": -1.6}, "initial-state_part_in_r²SCAN_eV": -0.88, "final-state_part_in_r²SCAN_eV": -0.72}], "in_r²SCAN": {"bader_charge_without_and_with_the_hole_e": [-1.22, -1.13], "species'_gain_of_bader_electrons_with_the_hole": 0.21, "range_of_the_like_atoms'_initial-state_shifts_from_this_one_eV": [0.0, 0.2], "correction_for_the_hole's_images_already_included_eV": 2.53}}, {"line": "C 1s", "atom": "C3", "which_is": "C in C10H24N3W, bonded to 3 H and N", "atoms_like_it_with_itself": 2, "bond_lengths_ang": {"H": [1.09, 1.1, 1.11], "N": [1.44]}, "height_over_the_clean_face's_outermost_heavy_atom_ang": 3.0, "binding_energy_eV": {"r²SCAN": 289.47, "HSE06": 289.47, "PBEsol": 289.43}, "shifts": [{"from": "free W(NtBu)2(NMe2)2's C bonded to 3 H and N", "eV": {"r²SCAN": -1.4, "HSE06": -1.42, "PBEsol": -1.4}, "initial-state_part_in_r²SCAN_eV": -0.61, "final-state_part_in_r²SCAN_eV": -0.79}], "in_r²SCAN": {"bader_charge_without_and_with_the_hole_e": [0.4, -0.75], "species'_gain_of_bader_electrons_with_the_hole": 0.12, "range_of_the_like_atoms'_initial-state_shifts_from_this_one_eV": [0.0, 0.1], "correction_for_the_hole's_images_already_included_eV": 2.57}}, {"line": "N 1s", "atom": "N4", "which_is": "N in C10H24N3W, bonded to 2 C and W", "atoms_like_it_with_itself": 1, "bond_lengths_ang": {"C": [1.44, 1.44], "W": [2.02]}, "height_over_the_clean_face's_outermost_heavy_atom_ang": 2.5, "binding_energy_eV": {"r²SCAN": 401.63, "HSE06": 401.66, "PBEsol": 401.81}, "shifts": [{"from": "free W(NtBu)2(NMe2)2's N bonded to 2 C and W", "eV": {"r²SCAN": -1.69, "HSE06": -1.73, "PBEsol": -1.68}, "initial-state_part_in_r²SCAN_eV": -1.14, "final-state_part_in_r²SCAN_eV": -0.55}], "in_r²SCAN": {"bader_charge_without_and_with_the_hole_e": [-1.26, -1.2], "species'_gain_of_bader_electrons_with_the_hole": 0.17, "correction_for_the_hole's_images_already_included_eV": 2.55}}, {"line": "C 1s", "atom": "C5", "which_is": "C in C10H24N3W, bonded to N and 3 C", "atoms_like_it_with_itself": 2, "bond_lengths_ang": {"N": [1.44], "C": [1.53, 1.53, 1.54]}, "height_over_the_clean_face's_outermost_heavy_atom_ang": 3.5, "binding_energy_eV": {"r²SCAN": 289.69, "HSE06": 289.77, "PBEsol": 289.79}, "shifts": [{"from": "free W(NtBu)2(NMe2)2's C bonded to N and 3 C", "eV": {"r²SCAN": -1.3, "HSE06": -1.32, "PBEsol": -1.32}, "initial-state_part_in_r²SCAN_eV": -0.63, "final-state_part_in_r²SCAN_eV": -0.67}], "in_r²SCAN": {"bader_charge_without_and_with_the_hole_e": [0.49, -0.65], "species'_gain_of_bader_electrons_with_the_hole": 0.13, "range_of_the_like_atoms'_initial-state_shifts_from_this_one_eV": [0.0, 0.24], "correction_for_the_hole's_images_already_included_eV": 2.65}}, {"line": "C 1s", "atom": "C6", "which_is": "C in C10H24N3W, bonded to 3 H and C", "atoms_like_it_with_itself": 6, "bond_lengths_ang": {"H": [1.09, 1.09, 1.09], "C": [1.54]}, "height_over_the_clean_face's_outermost_heavy_atom_ang": 3.2, "binding_energy_eV": {"r²SCAN": 288.56, "HSE06": 288.59, "PBEsol": 288.58}, "shifts": [{"from": "free W(NtBu)2(NMe2)2's C bonded to 3 H and C", "eV": {"r²SCAN": -1.29, "HSE06": -1.3, "PBEsol": -1.31}, "initial-state_part_in_r²SCAN_eV": -0.57, "final-state_part_in_r²SCAN_eV": -0.72}], "in_r²SCAN": {"bader_charge_without_and_with_the_hole_e": [0.03, -1.11], "species'_gain_of_bader_electrons_with_the_hole": 0.1, "range_of_the_like_atoms'_initial-state_shifts_from_this_one_eV": [-0.09, 0.33], "correction_for_the_hole's_images_already_included_eV": 2.61}}, {"line": "O 1s", "atom": "O7", "which_is": "surface O bonded to H and 2 Al, and to W of the species", "atoms_like_it_with_itself": 2, "bond_lengths_ang": {"H": [0.98], "Al": [1.84, 2.0], "species W": [2.38]}, "hydrogen_bonds": ["donated to O, 2.03 Å from the H", "donated to O, 2.06 Å from the H"], "height_over_the_clean_face's_outermost_heavy_atom_ang": 0.0, "binding_energy_eV": {"r²SCAN": 535.53, "HSE06": 535.47, "PBEsol": 535.5}, "shifts": [{"from": "the substrate's own line", "eV": {"r²SCAN": 1.29, "HSE06": 1.32, "PBEsol": 1.16}, "initial-state_part_in_r²SCAN_eV": 0.94, "final-state_part_in_r²SCAN_eV": 0.35}], "in_r²SCAN": {"bader_charge_without_and_with_the_hole_e": [-1.5, null], "range_of_the_like_atoms'_initial-state_shifts_from_this_one_eV": [0.0, 0.23], "correction_for_the_hole's_images_already_included_eV": 2.36}}, {"line": "O 1s", "atom": "O8", "which_is": "surface O bonded to 2 Al, and to W of the species", "atoms_like_it_with_itself": 1, "bond_lengths_ang": {"Al": [1.8, 1.9], "species W": [2.0]}, "hydrogen_bonds": ["accepted from O, 2.17 Å from the H"], "height_over_the_clean_face's_outermost_heavy_atom_ang": 0.0, "binding_energy_eV": {"r²SCAN": 533.61, "HSE06": 533.57, "PBEsol": 533.76}, "shifts": [{"from": "the substrate's own line", "eV": {"r²SCAN": -0.63, "HSE06": -0.58, "PBEsol": -0.58}, "initial-state_part_in_r²SCAN_eV": -0.31, "final-state_part_in_r²SCAN_eV": -0.32}], "in_r²SCAN": {"bader_charge_without_and_with_the_hole_e": [-1.46, -0.87], "correction_for_the_hole's_images_already_included_eV": 2.39}}], "agreement_of_the_functionals": {"shifts_whose_sign_they_agree_on": 8, "shifts_whose_sign_they_disagree_on": 0, "their_mean_span": "0.04 eV, or 4% of the shifts' mean size"}, "clean_face's_top_atoms'_binding_energies_in_r²SCAN_eV": ["O bonded to H and 2 Al, 0.0 Å deep: 535.89", "O bonded to 4 Al, 2.2 Å deep: 534.48"], "structure": {"about": "In Å, with z along the outward normal. The atoms with lines are numbered, and the rest of the species and the slab's nearest atoms follow.", "cell_ang": [[12.576, 0.0, 0.0], [-6.288, 10.891, 0.0], [0.0, 0.0, 23.0]], "atoms": ["W1 0.00 0.00 0.00", "N2 1.43 0.79 0.70", "C3 -0.82 -2.68 1.24", "N4 0.26 -1.84 0.78", "C5 2.07 1.56 1.75", "C6 3.59 1.57 1.51", "O7 1.34 -0.94 -1.73", "O8 -0.27 0.99 -1.72", "C -2.88 2.30 1.49", "C -2.50 0.85 1.78", "C -3.70 -0.06 1.49", "C -2.10 0.71 3.25", "N -1.41 0.47 0.93", "H -3.17 2.40 0.45", "H -2.02 2.96 1.66", "H -3.70 2.63 2.13", "H -3.49 -1.09 1.81", "H -4.59 0.28 2.02", "H -3.89 -0.07 0.41", "H -1.32 1.43 3.51", "H -1.72 -0.29 3.45", "H -2.96 0.90 3.90", "C 1.79 0.90 3.10", "C 1.52 2.99 1.73", "H 0.71 0.82 3.26", "H 2.21 -0.10 3.13", "H 2.23 1.49 3.92", "H 1.67 3.44 0.74", "H 0.45 2.97 1.92", "H 2.01 3.61 2.48", "H 3.98 0.55 1.54", "H 4.09 2.15 2.29", "H 3.85 2.00 0.54", "C 1.54 -2.36 1.20", "H 1.73 -3.38 0.81", "H 2.34 -1.71 0.87", "H 1.60 -2.45 2.30", "H -0.70 -3.72 0.90", "H -1.77 -2.31 0.85", "H -0.89 -2.71 2.34", "H 2.12 -0.35 -1.77", "Al 0.78 2.16 -2.59", "Al 1.71 -2.48 -2.66", "H -4.50 2.35 -0.89", "Al -0.07 -0.37 -3.04", "H 0.80 -3.75 -0.88", "H 2.38 1.53 -0.89", "H -1.92 3.41 -0.88", "H -2.43 1.21 -1.70", "H -5.60 0.41 -0.87", "H 3.38 -2.75 -0.87", "H 3.54 3.83 -0.89", "O -3.18 0.60 -1.76", "O -1.18 -1.29 -1.69", "H -3.51 -2.32 -0.87", "H -0.78 -2.18 -1.61", "O 4.91 2.14 -1.74", "O 1.10 0.73 -3.93", "O 0.32 -2.01 -3.88", "O -2.15 3.26 -1.80", "H -1.47 -3.70 -1.62", "H 1.15 4.29 -1.70", "O 2.83 -1.54 -3.89", "O 2.35 1.70 -1.84"]}, "run_times": ["the ground state of a slab in VASP, in PBEsol and then r²SCAN and then HSE06, with its answer to a field (191 atoms): 2,040 s on 16 vCPUs (AMD EPYC).", "a core hole of a slab in VASP, in PBEsol and then r²SCAN and then HSE06, 8 runs (191 atoms): 1,216 to 2,185 s each on 16 vCPUs (AMD EPYC, Intel Xeon)."]}